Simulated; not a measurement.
{"formula": "C18H18AuN6NaO2S6", "space_group": "P-1", "property": "electric field gradients and quadrupole couplings", "method": {"name": "r²SCAN+rVV10", "program": "dft", "known_error": "These runs use's own PAW data, which differ from the ground state's."}, "notes": ["The gradients are for atoms at rest. Vzz is the tensor's principal value of largest size. A coupling is the size of eQVzz/h, for the isotope's tabulated quadrupole moment Q (Stone, IAEA, INDC(NDS)-0833, 2021). A site's number counts its element's sites in the structure's order.", "Spin–orbit coupling is left out, which can move the gradients at and beside Au. In our tests it moved some heavy elements' by next to nothing, and Bi's in Bi₂Se₃ by over half.", "Our tests had no ²H, and no ¹⁴N in a molecule. Where water or a CH₃, NH₃ or NH₄ group turns, a measured coupling is an average, and can be far smaller.", "The remaining notes are on the crystal's structure and ground state.", "In our tests on compounds of Rh, Ir, Pd, Pt or Au with oxygen or a halogen, the gap in r²SCAN+rVV10 was typically 30 to 50% narrower than HSE06's, which may itself be too wide."], "caution": "Some of these results are doubtful; see the notes after them.", "values": {"sites": {"Na": {"Vzz_1e21_V_per_m2": 1.9, "asymmetry": 0.15, "isotope": "23Na", "quadrupole_coupling_size_MHz": 4.78, "highest_NQR_line_MHz": 2.4}, "Au": {"Vzz_1e21_V_per_m2": 19.9, "asymmetry": 0.65, "Vzz_axis": "at 90° to its shortest bond (to S)", "isotope": "197Au", "quadrupole_coupling_size_MHz": 263, "highest_NQR_line_MHz": 140}, "C1": {"Vzz_1e21_V_per_m2": 1.81, "asymmetry": 0.27}, "C2": {"Vzz_1e21_V_per_m2": -2.39, "asymmetry": 0.53}, "C3": {"Vzz_1e21_V_per_m2": -2.36, "asymmetry": 0.84}, "C4": {"Vzz_1e21_V_per_m2": -2.42, "asymmetry": 0.41}, "C5": {"Vzz_1e21_V_per_m2": -2.35, "asymmetry": 0.83}, "C6": {"Vzz_1e21_V_per_m2": 2.24, "asymmetry": 0.24}, "C7": {"Vzz_1e21_V_per_m2": 3.75, "asymmetry": 0.5}, "C8": {"Vzz_1e21_V_per_m2": 3.14, "asymmetry": 0.14}, "C9": {"Vzz_1e21_V_per_m2": 3.14, "asymmetry": 0.11}, "O": {"Vzz_1e21_V_per_m2": -13.5, "asymmetry": 0.37, "isotope": "17O", "quadrupole_coupling_size_MHz": 8.37, "highest_NQR_line_MHz": 2.45}, "N1": {"Vzz_1e21_V_per_m2": -6.75, "asymmetry": 0.43, "isotope": "14N", "quadrupole_coupling_size_MHz": 3.34, "highest_NQR_line_MHz": 2.86}, "N2": {"Vzz_1e21_V_per_m2": -7.18, "asymmetry": 0.25, "isotope": "14N", "quadrupole_coupling_size_MHz": 3.55, "highest_NQR_line_MHz": 2.88}, "N3": {"Vzz_1e21_V_per_m2": -7.31, "asymmetry": 0.11, "isotope": "14N", "quadrupole_coupling_size_MHz": 3.61, "highest_NQR_line_MHz": 2.81}, "H1": {"Vzz_1e21_V_per_m2": 2.79, "asymmetry": 0.09, "isotope": "2H", "quadrupole_coupling_size_MHz": 0.193, "highest_NQR_line_MHz": 0.148}, "H2": {"Vzz_1e21_V_per_m2": 2.36, "asymmetry": 0.08, "isotope": "2H", "quadrupole_coupling_size_MHz": 0.163, "highest_NQR_line_MHz": 0.125}, "H3": {"Vzz_1e21_V_per_m2": 2.82, "asymmetry": 0.09, "isotope": "2H", "quadrupole_coupling_size_MHz": 0.195, "highest_NQR_line_MHz": 0.151}, "H4": {"Vzz_1e21_V_per_m2": 2.61, "asymmetry": 0.08, "isotope": "2H", "quadrupole_coupling_size_MHz": 0.18, "highest_NQR_line_MHz": 0.139}, "H5": {"Vzz_1e21_V_per_m2": 2.6, "asymmetry": 0.07, "isotope": "2H", "quadrupole_coupling_size_MHz": 0.179, "highest_NQR_line_MHz": 0.138}, "H6": {"Vzz_1e21_V_per_m2": 2.65, "asymmetry": 0.08, "isotope": "2H", "quadrupole_coupling_size_MHz": 0.183, "highest_NQR_line_MHz": 0.141}, "H7": {"Vzz_1e21_V_per_m2": 2.65, "asymmetry": 0.07, "isotope": "2H", "quadrupole_coupling_size_MHz": 0.183, "highest_NQR_line_MHz": 0.14}, "H8": {"Vzz_1e21_V_per_m2": 2.63, "asymmetry": 0.08, "isotope": "2H", "quadrupole_coupling_size_MHz": 0.182, "highest_NQR_line_MHz": 0.14}, "H9": {"Vzz_1e21_V_per_m2": 2.67, "asymmetry": 0.06, "isotope": "2H", "quadrupole_coupling_size_MHz": 0.184, "highest_NQR_line_MHz": 0.141}, "S1": {"Vzz_1e21_V_per_m2": -18.6, "asymmetry": 0.9, "isotope": "33S", "quadrupole_coupling_size_MHz": 31.2, "highest_NQR_line_MHz": 17.6}, "S2": {"Vzz_1e21_V_per_m2": -18.3, "asymmetry": 0.9, "isotope": "33S", "quadrupole_coupling_size_MHz": 30.7, "highest_NQR_line_MHz": 17.3}, "S3": {"Vzz_1e21_V_per_m2": 20.4, "asymmetry": 0.12, "isotope": "33S", "quadrupole_coupling_size_MHz": 34.2, "highest_NQR_line_MHz": 17.1}}}, "structure": {"cell": {"a": 8.453, "b": 8.46, "c": 9.099, "alpha": 104, "beta": 95.68, "gamma": 101.73}, "sites": [["Na", "1a", 0, 0, 0], ["Au", "1b", 0, 0, 0.5], ["C", "2i", 0.0437, 0.5334, 0.7912], ["C", "2i", 0.0563, 0.3714, 0.7274], ["C", "2i", 0.1465, 0.6268, 0.9288], ["C", "2i", 0.1667, 0.2974, 0.8034], ["C", "2i", 0.2615, 0.5539, 0.0012], ["C", "2i", 0.2701, 0.3882, 0.9371], ["C", "2i", 0.2811, 0.2238, 0.3067], ["C", "2i", 0.4382, 0.7553, 0.7415], ["C", "2i", 0.4998, 0.2987, 0.5229], ["O", "2i", 0.2195, 0.1737, 0.17], ["N", "2i", 0.1565, 0.7876, 0.004], ["N", "2i", 0.3547, 0.6601, 0.1293], ["N", "2i", 0.4405, 0.2558, 0.36], ["H", "2i", 0.04, 0.4103, 0.2651], ["H", "2i", 0.2061, 0.2461, 0.3985], ["H", "2i", 0.3541, 0.3327, 0.9932], ["H", "2i", 0.3523, 0.6333, 0.7174], ["H", "2i", 0.3695, 0.8472, 0.7232], ["H", "2i", 0.3999, 0.3132, 0.5881], ["H", "2i", 0.4045, 0.5854, 0.4424], ["H", "2i", 0.447, 0.8001, 0.4497], ["H", "2i", 0.4992, 0.793, 0.8598], ["S", "2i", 0.0629, 0.7387, 0.4507], ["S", "2i", 0.1724, 0.0866, 0.7334], ["S", "2i", 0.2994, 0.8344, 0.151]], "relaxed_in": "r²SCAN+rVV10", "starting_structure": "a measured one from the Crystallography Open Database"}, "ground_state": {"method": "r²SCAN+rVV10", "program": "dft", "energy_above_hull_meV_per_atom": 202, "magnetic_order": "none"}, "notes_on_the_results": {"notes": ["By Löwdin's projections in the DFT code, Au's d orbitals hold 9.33 electrons, and dxy + dx²−y² − (dxz + dyz)/2 − dz² is −0.49, with z along the axis of Vzz. These counts move charge from anions to cations, so they compare only between sites with like neighbours, and to about 0.03 electron. A positive imbalance makes Vzz more positive, but uneven p orbitals, which aren't counted, often outweigh it.", "The gradient at Au is less sure than the known error says. Those of linear gold(I) were 11 to 38% too small, and those of square-planar gold(III) up to 1.9 mm/s off, most of all where the measured one is near zero.", "Where the asymmetry is near 1, Vzz's sign and axis say little."]}, "run_times": {"this_property": ["r²SCAN+rVV10 single point with electric field gradients (52 atoms, 75 k-points): 1.7 min on 4 vCPUs (Intel Xeon).", "r²SCAN+rVV10 single point (52 atoms, 75 k-points): 47 s on 16 vCPUs (AMD EPYC).", "Together these used 19 vCPU-minutes."]}}